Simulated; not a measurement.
{"formula": "LaMgPd", "space_group": "P-62m", "property": "relaxed structure and formation energy", "method": {"name": "r²SCAN", "program": "dft", "known_error": "On alloys and other crystals with few anions or none in our tests, it missed measured formation enthalpies by 0.05 eV per atom and volumes by 1.5% on average."}, "notes": ["A learned potential took the relaxation's first steps, and DFT finished it. No distortion of lower symmetry was looked for, except any that an order of spins or orbitals brings, so the crystal may be unstable against one.", "The hull is built from a list of measured and predicted phases of these elements, in the same method. Most of those were relaxed by a learned potential and then loosely by DFT, which in a few left the potential's cell as it was.", "In our tests the cohesive energies of 22 transition metals missed by 0.4 eV per atom on average, and a compound carries its elements' errors in proportion.", "The states at the Fermi level are averaged over about 0.1 eV.", "A label such as Pd1 counts that element's sites, in the structure's order."], "values": {"formation_energy_eV_per_atom": -0.659, "energy_above_hull_meV_per_atom": 0, "cohesive_energy_eV_per_atom": 3.91, "band_gap_eV": 0.0, "states_at_fermi_level_per_eV_per_atom": 0.72, "unenhanced_sommerfeld_coefficient_mJ_per_K2_per_mol_of_atoms": 1.7, "density_g_per_cm3": 6.21, "volume_Å3_per_atom": 24.04, "magnetic_order": "none", "dimensions_of_bonding": 3, "is_polar": false, "nearest_neighbours_Å": {"Mg–Pd": 2.75, "La–Pd": 3.12}, "neighbours": {"La": "5 Pd (4 at 3.12 and 1 at 3.25 Å), 6 Mg (2 at 3.41 and 4 at 3.50 Å) and 6 La (4 at 4.04 and 2 at 4.14 Å)", "Mg": "4 Pd (2 at 2.75 and 2 at 3.05 Å), 2 Mg at 3.13 Å and 6 La (2 at 3.41 and 4 at 3.50 Å)", "Pd1": "6 Mg at 2.75 Å and 3 La at 3.25 Å", "Pd2": "3 Mg at 3.05 Å and 6 La at 3.12 Å"}, "lowest_mixture_of_other_formulas": [{"formula": "La2MgPd2", "space_group": "P4/mbm", "share_of_atoms": 0.556, "formation_energy_eV_per_atom": -0.737, "structure_is_by_analogy": true}, {"formula": "LaMg2Pd", "space_group": "Cmcm", "share_of_atoms": 0.444, "formation_energy_eV_per_atom": -0.54, "structure_is_from": "the Materials Project"}], "energy_above_that_mixture_meV_per_atom": -9}, "structure": {"cell": {"a": 7.764, "c": 4.145}, "sites": [["La", "3f", 0.4182, 0, 0], ["Mg", "3g", 0.7673, 0, 0.5], ["Pd", "1a", 0, 0, 0], ["Pd", "2d", "1/3", "2/3", 0.5]], "relaxed_in": "r²SCAN", "before_relaxation": {"source": "a calculated one from the Materials Project", "space_group": "P-62m", "cell": {"a": 7.759, "c": 4.145}, "sites": [["La", "3f", 0.4177, 0, 0], ["Mg", "3g", 0.7672, 0, 0.5], ["Pd", "1a", 0, 0, 0], ["Pd", "2d", "1/3", "2/3", 0.5]]}}, "notes_on_the_results": {"notes": ["The formation energy is relative to double hcp La, hcp Mg and fcc Pd (ferromagnetic in r²SCAN, unlike the real metal; the moments lower it by about 10 meV per atom).", "An estimate puts this formula's other structure higher. It rests on a stored DFT result in the DFT code's r²SCAN+rVV10, shifted by a fit to the scale of the DFT code's r²SCAN. Only the shift depends on a structure that a learned potential relaxed. The nearest is in space group Pnma, and is estimated to lie about 20 meV per atom higher.", "The relaxed crystal is itself among the listed phases, one from the Materials Project, and the Materials Project or the COD lists a sample in its space group.", "No lower state came from starting with parallel or opposed spins."]}, "run_times": {"relaxation_and_ground_state": ["The learned potential PET-MAD, first guess at the structure, which DFT may not use (9 atoms): 9 s on 4 vCPUs (AMD EPYC).", "r²SCAN single point, 11 runs: from 8 s (9 atoms, 324 k-points, light settings) to 5.5 min (18 atoms, 5×5×5 k-mesh, spin-polarised, light settings) on 4 vCPUs, summing to 11 min.", "r²SCAN single point, 3 runs (18 atoms, spin-polarised, light settings): from 33 s (5×5×5 k-mesh) to 1.8 min (180 k-points) on 16 vCPUs, summing to 3.2 min.", "r²SCAN relaxation (9 atoms, 225 k-points, 6 steps): 57 s on 4 vCPUs (AMD EPYC).", "r²SCAN single point with band energies (9 atoms, 250 k-points, bands at 120 k-points): 44 s on 4 vCPUs (Intel Xeon 6975P-C).", "Together these used 1.7 vCPU-hours."]}}